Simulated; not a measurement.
{"formula": "Cr2C", "space_group": "Pnnm", "property": "vacancy", "of": {"defect": "C vacancy", "charge": 0}, "method": {"name": "r²SCAN supercell, relaxed in a fixed cell", "program": "dft", "known_error": "In 25 pure metals the vacancy's energy was 0.3 eV from the measured one on average and up to 1.1 eV off; no alloy or metallic compound was checked, and of magnetic compounds only two oxides, whose O vacancies were 0.3 and 0.9 eV too high."}, "notes": ["It is in an antiferromagnetic supercell of 72 atoms that repeats every 9.5 Å.", "In the compound the chemical potential of C is at most its element's, and wherever it is lower, the vacancy costs less by as much.", "The remaining notes are on the crystal's structure and ground state.", "r²SCAN puts the magnetic metals Cr, Fe and Co too low in energy beside many of their compounds, so one that has been made can seem unstable, most of all where that element is among its competing phases.", "r²SCAN can give a metal moments that are too large, or that the real one lacks, and can choose the wrong order."], "structure": {"cell": {"a": 4.53, "b": 4.77, "c": 2.941}, "sites": [["Cr", "4g", 0.2453, 0.3545, 0], ["C", "2a", 0, 0, 0]], "relaxed_in": "r²SCAN", "starting_structure": "a calculated one from the Alexandria database"}, "values": {"formation_energy_with_its_atom_put_in_its_element_eV": 1.28, "the_same_with_no_atom_moved_eV": 1.34, "element_as": "graphite (space group P6_3/mmc)", "change_of_net_moment_muB": 0.0}, "ground_state": {"method": "r²SCAN", "program": "dft", "energy_above_hull_meV_per_atom": 13, "magnetic_order": "antiferromagnetic"}, "notes_on_the_results": {"notes": ["Relaxing moves the nearest atoms: 6 Cr by 0.01 Å inwards on average.", "A learned potential (PET-OMat) gave DFT its first guess, and found no other low minimum by pushing the atoms around this vacancy.", "The remaining notes are on the crystal's structure and ground state.", "Another structure of this formula, one built by analogy with a form of V₂C, in space group Pbcn, lies 8 meV per atom below the crystal."]}, "run_times": {"this_property": ["The learned potential PET-OMat, relaxations of a supercell with a vacancy (71 atoms, 1 defect position): 32 s on 16 vCPUs (AMD EPYC).", "r²SCAN relaxation in a fixed cell, 2 runs (3×3×3 k-mesh, spin-polarised): 1.9 min (72 atoms, 4 steps) and 3.5 min (71 atoms, 5 steps) on 16 vCPUs (Intel Xeon).", "r²SCAN single point, 3 runs (spin-polarised): from 21 s (6 atoms, 2,304 k-points) to 9.1 min (71 atoms, 192 k-points) on 16 vCPUs (Intel Xeon), summing to 11 min.", "r²SCAN single point (6 atoms, 324 k-points, spin-polarised): 16 s on 4 vCPUs (Intel Xeon).", "Together these used 4.5 vCPU-hours.", "Its runs, timed or not, include those on the perfect crystal, but not any shared ones behind its element's energy."]}}